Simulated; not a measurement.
{"formula": "LiGaW2O8", "space_group": "P2/c", "property": "point defect", "of": {"defect": "N on O's site", "site": ["O", "4g", 0.3861, 0.1186, 0.9105]}, "method": {"name": "HSE06 supercell at one k-point, with the atoms held where r²SCAN left them after a search in PBEsol, and corrected for its size", "program": "VASP 6.6.1, with our DFT code for the band gap and the permittivities, and pydefect 0.10.1 for the correction"}, "notes": ["The remaining notes are on the crystal's structure and ground state.", "A real form can lie above another if it is made at high pressure or temperature. DFT can also misrank two forms, as r²SCAN puts rutile above anatase, and hcp Co above bcc.", "In a wide-gap oxide of Ti, V, Nb, Ta, Mo or W, the gap in r²SCAN is typically 0 to 15% below the measured edge of absorption, by our tests."], "caution": "Some of these results are doubtful; see the notes after them.", "structure": {"cell": {"a": 9.3, "b": 5.665, "c": 4.884, "beta": 90.41}, "sites": [["Li", "2e", 0, 0.16, 0.25], ["Ga", "2f", 0.5, 0.1681, 0.25], ["W", "4g", 0.2498, 0.316, 0.7429], ["O", "4g", 0.1278, 0.1203, 0.6007], ["O", "4g", 0.1524, 0.4005, 0.0589], ["O", "4g", 0.3698, 0.3799, 0.426], ["O", "4g", 0.3861, 0.1186, 0.9105]], "relaxed_in": "r²SCAN", "starting_structure": "a calculated one from the Materials Project"}, "values": {"host_band_gap_eV": 4.68, "stable_charges": [3, 2, 1, 0, -1], "further_charges_may_be_stable": true, "transition_levels": [{"charges": "+3/+2", "above_valence_band_eV": 1.31, "below_conduction_band_eV": 3.37}, {"charges": "+2/+1", "above_valence_band_eV": 1.71, "below_conduction_band_eV": 2.97}, {"charges": "+1/0", "above_valence_band_eV": 1.85, "below_conduction_band_eV": 2.83}, {"charges": "0/-1", "above_valence_band_eV": 1.95, "below_conduction_band_eV": 2.73}]}, "ground_state": {"method": "r²SCAN", "program": "our DFT code", "energy_above_hull_meV_per_atom": 7, "magnetic_order": "none"}, "notes_on_the_results": {"notes": ["Charges from +3 to −1 were calculated, in a supercell of 96 atoms whose images lie 10.9 Å apart. There, at one mean-value k-point, away from Γ, VASP relaxed 18 defect structures with PBEsol, and then, with r²SCAN, the best at each charge that the defect held. A relaxation stops, often at its first step in the second functional, once it is predicted to gain under 4 meV more in the first or 8 meV in the second, and that gain is counted. One that runs out of steps may have up to 50 meV left. The size correction (after Kumagai and Oba) uses a static permittivity of 13 to 21 by axis. Of three sites it is on the one that is lowest at a charge of −1, by 0.18 and 0.28 eV in PBEsol. Its other charges were started only there, and on another site its levels may differ. Of the four sites that O has, only three were calculated.", "VASP then ran HSE06 on six of the defect's structures and on the perfect cell, with the atoms held. Those are the states that were stable in r²SCAN or might become so, and the hybrid hasn't tested any other charge. The valence-band top is the perfect cell's highest level, moved by r²SCAN's step from its k-point to the true top, and the gap of 4.7 eV is HSE06's by our DFT code. These values leave out spin–orbit coupling, which narrows the ground state's gap by 0.02 eV.", "As the Fermi level rises through the gap, the defect's charge goes from +3 to +2, then +1, then 0, then −1. (+3/+2) lies 1.31 eV above the valence-band top and 3.37 eV below the conduction-band bottom. (+2/+1) lies 1.71 eV above the valence-band top and 2.97 eV below the conduction-band bottom. (+1/0) lies 1.85 eV above the valence-band top and 2.83 eV below the conduction-band bottom. (0/−1) lies 1.95 eV above the valence-band top and 2.73 eV below the conduction-band bottom.", "Counting from the valence-band top, the study from r²SCAN's energies, in the same gap, has (+3/+2) at 1.26 eV; (+2/0) at 1.67 eV; (0/−1) at 2.01 eV.", "At a charge of −1, it has 1 W at 1.81 Å and 2 Ga at 1.96 to 2.02 Å, where O had 1 W at 1.87 Å and 2 Ga at 1.98 to 2.09 Å. At a charge of 0, with one unpaired electron and 67% of the atoms' spin on one N, it has 1 W at 1.98 Å and 2 Ga at 1.99 to 2.05 Å, where O had 1 W at 1.87 Å and 2 Ga at 1.98 to 2.09 Å. At a charge of +1, it has 1 O at 1.42 Å and 2 Ga at 2.10 to 2.16 Å, where O had 1 W at 1.87 Å and 2 Ga at 1.98 to 2.09 Å (of which 1 W is now 2.08 Å away), and lies 0.4 Å off the site, and one O atom has moved 1.1 Å towards the defect's site. At a charge of +2, with one unpaired electron and 71% of the atoms' spin on one N and one O, it has 1 O at 1.32 Å and 1 Ga at 2.16 Å, where O had 1 W at 1.87 Å and 2 Ga at 1.98 to 2.09 Å (of which 1 Ga is now 2.50 Å away and 1 W is now 2.15 Å away), and lies 0.5 Å off the site, and one O atom has moved 1.1 Å towards the defect's site. At a charge of +3, it has 1 O at 1.24 Å, where O had 1 W at 1.87 Å and 2 Ga at 1.98 to 2.09 Å (of which 2 Ga are now 2.21 to 2.82 Å away and 1 W is now 2.21 Å away), and lies 0.7 Å off the site, and one O atom has moved 1.1 Å towards the defect's site.", "At a charge of +3, HSE06 leaves a force of 1.6 eV/Å, net of any in the perfect cell, on an atom, so that state might gain up to some tenths of an eV by relaxing.", "No charge more positive than +3 was calculated, though it may reach one, so a level may be missing. Only the nearest neighbours are listed, so longer bonds may be left out.", "The charges +1 and 0 are stable by 0.07 eV at most, which is within this method's error, so they may not all be stable. In such a compound of W, HSE06's gap may be too wide as well as too narrow, and the levels' depths err with it.", "The remaining notes are on the crystal's structure and ground state.", "The crystal lies 7 meV per atom above another structure of this formula, one built by analogy with a form of LiInW₂O₈, in space group C2/c."], "on_the_method": {"known_error": "Only two deep acceptors' levels were checked, which were 0.06 and 0.13 eV deeper than measured."}}, "run_times": {"this_property": ["Our DFT code, r²SCAN single point (24 atoms, 36 k-points): 10 s on 4 vCPUs (AMD EPYC).", "Our DFT code, HSE06 single point with band energies (24 atoms, 24 k-points, bands at 5 k-points): 92 s on 16 vCPUs (AMD EPYC).", "Our DFT code, r²SCAN single point with band energies (24 atoms, 72 k-points, bands at 4 k-points): 18 s on 4 vCPUs (AMD EPYC).", "Our DFT code, r²SCAN DFPT Γ-point phonons, permittivity and Born charges with their ground state (24 atoms, 36 k-points, further k-points of its own for the field's response): 53 s on 16 vCPUs (AMD EPYC).", "pydefect, finite-size charge corrections, 28 runs: 2 to 3 s each on 4 vCPUs, summing to 57 s.", "Its runs, timed or not, include those on the perfect crystal, and the semilocal search for the defect's structures."]}}